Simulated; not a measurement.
{"material": "amorphous SiO₂/largely crystalline HfO₂ with an oxide layer of 75% Ac and 25% Gd", "family": "dipole layers between amorphous silica and largely crystalline hafnia", "design": {"dopant": "Gd", "codopant": "Ac", "share": 75}, "added_cations_1e14_per_cm2": {"Ac": 5.44, "Gd": 1.81}, "method": "Learned potentials made this structure. NEP89 quenched the two films, and PET-MAD relaxed them, and then, with every mass set to 25 u, melted the middle of the stack at 5000 K, held it at 3200 K for 4.5 ps, cooled it to 1400 K in 9 ps and then to 100 K, and relaxed it. r²SCAN in VASP at 420 eV (PAW, Γ point, dipole correction) then relaxed it for up to 12 steps, towards 0.12 eV/Å. Atoms tagged 0 stayed where the potentials put them, and those tagged 2 moved as one body. A threshold shift is the vacuum step of a blank, which is the same stack with a layer of HfO₂, less this stack's. The learned potential is poor for open 4f shells, so it melted Y in place of Gd, and only the DFT relaxation tells the two apart. There Gd is trivalent, with its 4f electrons held in the core, so their levels are left out of the gap. Our DFT code has no PAW file of Eu, Gd or Yb with 4f in the core, so VASP calculated these cells. The undoped ones are our DFT code's.", "check_against_measurements": "This method missed its check: for six elements, differences between mean shifts were 0.32 V off, where 0.25 was allowed and predicting no change gives 0.44. That supports a large change's direction, and not its size. The other quantities are unchecked. No measured shift was compared for Ac. Measured with Gd alone, in other stacks: about −0.35 V from a cap of unknown dose, though +0.11 V without the gate's silicon overlayer (Caraveo-Frescas et al., Applied Physics Letters, 2012).", "limits": "There is no silicon channel, gate metal or fixed charge, and the layer was put at the interface by hand. The potentials have no explicit long-range electrostatics. PET-MAD's energies favour large dipoles more than r²SCAN's do, so it probably exaggerates differences between layers. The slab's free faces can set its gap. The melt's height is fixed by an assumed volume for each oxide, which the added thickness mostly repeats.", "note": "This is one small glass. Its step scatters from glass to glass by 0.6 to 1.2 V, depending on the layer, so only the mean of many is a prediction. A state's shares are of its weight inside VASP's PAW spheres, and another division would give other shares.", "zero_of_the_shifts": "The blank only adds HfO₂ to HfO₂, which should shift nothing, yet its vacuum step lies 0.26 ± 0.05 V from that of the stack with no layer, for an unknown cause. So the zero of these shifts is unsure by about that much, and those from the blank were mostly more negative than the measured ones.", "threshold_shift_of_all_cells_V": {"mean": -0.62, "standard_error": 0.065, "cells": 128, "mean_from_the_stack_with_no_layer": -0.355}, "r2SCAN": {"vacuum_step_hafnia_less_silica_eV": -0.45, "slab_gap_eV": 3.511, "highest_filled_state_shares": {"Si": 0.0, "O": 0.85, "Hf": 0.01, "Gd": 0.02, "Ac": 0.12}, "lowest_empty_state_shares": {"Si": 0.14, "O": 0.43, "Hf": 0.1, "Gd": 0.02, "Ac": 0.31}, "threshold_shift_V": -0.798, "largest_force_left_eV_per_angstrom": 0.177, "dopants": {"Ac": {"effective_coordination_number": 5.0, "oxygen_bond_angstrom": 2.497, "share_of_its_oxygens_on_Si": 0.3, "share_of_its_oxygens_on_Hf": 0.52}, "Gd": {"effective_coordination_number": 6.42, "oxygen_bond_angstrom": 2.335, "share_of_its_oxygens_on_Si": 0.17, "share_of_its_oxygens_on_Hf": 0.5}}, "Si_O_Si_bridges": 45, "oxygens_on_one_Si": 6, "O_O_bonds": 0}, "structure_from_the_learned_potentials": {"cell_angstrom": [10.5, 10.5, 30.0], "elements": "Si O O O O O O Si O Si O O Si O Si Si O O O O O O O Si O Si Si Si O Si O O Si O Si O O O Si Si O O O O O O Si Si O O O O O O Si Si O O O O O Si Si O O O O Si O Si O Si Hf O O Hf O O Hf Hf Hf O O Hf O O Hf O O O O O O Hf Hf O O Hf O O O O O O O O Hf O O Hf O O Hf Hf O O Hf O O O O O O Hf O Hf O O O Hf O O O Hf Hf Hf Hf O O O O O Hf Hf O O Gd Gd O Ac O Ac O O O O O O Ac Ac O Ac O Ac", "tags": "11101010101011101001100101010110001111101001011000011100110100110100000121111222111222112121221211121112111222122122121122212111121221212121222211111111111111111111", "positions_angstrom": [[8.496, 2.233, 10.94], [2.05, 2.262, 11.987], [7.286, 2.187, 12.093], [4.388, 4.452, 6.229], [4.62, 5.526, 12.941], [7.135, 4.186, 6.162], [4.672, 1.847, 12.044], [8.097, 5.47, 6.538], [8.793, 0.729, 10.534], [2.338, 1.19, 5.974], [6.14, 1.227, 9.964], [5.652, 2.505, 7.607], [5.096, 7.798, 9.749], [7.787, 6.056, 10.408], [0.08, 5.603, 12.874], [0.326, 8.301, 8.599], [8.287, 8.372, 11.851], [5.387, 7.601, 8.207], [7.51, 8.94, 7.14], [5.927, 7.82, 12.872], [4.246, 7.305, 14.853], [2.685, 3.723, 7.942], [7.8, 0.941, 7.731], [0.816, 3.117, 11.275], [9.202, 10.196, 5.585], [6.088, 1.242, 11.55], [0.176, 9.542, 5.916], [3.904, 5.686, 11.466], [9.549, 5.746, 5.837], [3.474, 2.528, 11.212], [10.095, 6.721, 11.743], [5.148, 8.707, 5.945], [6.307, 1.23, 8.378], [0.181, 9.492, 7.531], [2.451, 8.304, 10.996], [9.241, 4.878, 13.486], [1.428, 8.531, 9.737], [4.975, 6.333, 10.452], [7.467, 4.879, 9.276], [5.132, 10.328, 6.202], [9.885, 2.563, 11.774], [1.743, 5.409, 6.002], [5.978, 4.854, 8.443], [3.621, 4.136, 11.081], [0.517, 6.892, 7.809], [3.414, 1.872, 9.737], [5.318, 6.697, 13.874], [0.481, 6.482, 6.235], [0.49, 7.967, 5.449], [2.345, 2.781, 5.516], [3.814, 0.568, 5.656], [9.458, 8.046, 9.518], [2.651, 6.713, 11.439], [0.897, 4.598, 11.842], [2.765, 4.144, 6.371], [6.256, 7.944, 6.877], [7.967, 3.443, 9.934], [3.859, 8.694, 10.261], [8.501, 5.274, 8.113], [6.34, 10.312, 12.319], [6.557, 0.323, 5.539], [7.849, 10.387, 6.47], [6.709, 8.779, 11.869], [1.988, 9.215, 12.214], [1.267, 0.123, 5.344], [1.01, 2.791, 9.681], [5.297, 0.058, 7.827], [2.272, 2.344, 8.687], [1.971, 1.234, 7.557], [5.749, 4.013, 7.053], [7.004, 6.656, 6.258], [8.896, 7.207, 10.781], [9.974, 2.268, 24.221], [4.83, 3.127, 17.303], [7.295, 3.995, 21.051], [0.832, 5.747, 20.416], [10.493, 6.348, 18.529], [3.576, 4.017, 24.647], [2.133, 7.516, 23.125], [4.724, 5.765, 24.213], [3.407, 3.895, 18.477], [5.857, 9.66, 15.695], [1.998, 7.521, 20.974], [9.972, 5.768, 24.229], [5.974, 5.766, 22.628], [6.016, 0.515, 24.595], [0.706, 2.472, 20.403], [2.512, 5.733, 19.101], [8.824, 7.519, 24.656], [3.45, 7.794, 17.288], [8.827, 0.524, 24.655], [1.511, 0.527, 20.862], [8.825, 4.016, 24.651], [4.723, 9.263, 24.219], [0.526, 9.063, 20.563], [0.723, 9.261, 22.644], [7.13, 2.465, 18.835], [7.977, 4.569, 14.973], [9.494, 9.336, 19.335], [0.767, 4.019, 24.594], [6.981, 0.538, 21.018], [5.16, 7.011, 19.361], [1.903, 4.018, 21.016], [3.251, 9.264, 22.831], [9.991, 4.193, 20.175], [4.714, 1.332, 19.593], [3.267, 7.644, 19.239], [8.503, 2.269, 22.832], [0.767, 0.518, 24.594], [7.389, 7.518, 23.122], [7.652, 5.623, 18.98], [3.576, 7.516, 24.646], [9.974, 9.267, 24.231], [6.24, 5.671, 20.443], [8.502, 9.27, 22.844], [3.248, 5.766, 22.83], [8.704, 3.623, 18.631], [0.73, 2.267, 22.638], [4.907, 4.171, 19.977], [9.987, 7.301, 20.831], [0.722, 5.77, 22.642], [3.254, 2.265, 22.837], [6.017, 4.022, 24.594], [6.09, 2.394, 20.524], [3.576, 0.514, 24.65], [6.092, 9.316, 20.427], [9.945, 2.029, 18.878], [2.202, 2.335, 18.977], [4.097, 9.347, 20.155], [7.39, 0.519, 23.127], [2.698, 4.5, 16.679], [8.501, 5.769, 22.841], [6.016, 7.512, 24.59], [8.857, 7.337, 19.084], [7.387, 4.019, 23.122], [2.987, 0.375, 19.206], [4.722, 2.266, 24.226], [1.757, 9.179, 18.959], [5.976, 2.272, 22.643], [7.207, 7.601, 20.872], [0.766, 7.518, 24.604], [5.977, 9.262, 22.637], [2.138, 4.016, 23.121], [2.139, 0.515, 23.123], [6.78, 3.128, 14.685], [3.566, 0.252, 17.363], [6.99, 0.792, 14.596], [5.781, 1.007, 17.486], [9.004, 10.47, 14.12], [6.046, 7.743, 16.928], [4.599, 1.319, 14.897], [1.392, 6.624, 16.393], [6.368, 8.605, 10.323], [8.51, 7.96, 17.188], [6.447, 9.557, 18.533], [0.976, 6.139, 14.058], [7.771, 0.994, 16.519], [8.811, 4.247, 16.71], [4.286, 3.519, 15.071], [9.643, 10.138, 16.938], [1.065, 9.02, 15.852], [3.328, 9.69, 15.229], [6.507, 6.008, 14.786], [10.176, 10.164, 12.277]]}, "structure_after_r2SCAN": {"cell_angstrom": [10.5, 10.5, 30.0], "elements": "Si O O O O O O Si O Si O O Si O Si Si O O O O O O O Si O Si Si Si O Si O O Si O Si O O O Si Si O O O O O O Si Si O O O O O O Si Si O O O O O Si Si O O O O Si O Si O Si Hf O O Hf O O Hf Hf Hf O O Hf O O Hf O O O O O O Hf Hf O O Hf O O O O O O O O Hf O O Hf O O Hf Hf O O Hf O O O O O O Hf O Hf O O O Hf O O O Hf Hf Hf Hf O O O O O Hf Hf O O Gd Gd O Ac O Ac O O O O O O Ac Ac O Ac O Ac", "tags": "11101010101011101001100101010110001111101001011000011100110100110100000121111222111222112121221211121112111222122122121122212111121221212121222211111111111111111111", "positions_angstrom": [[8.52, 2.286, 11.016], [2.073, 2.379, 12.022], [7.23, 2.376, 12.098], [4.388, 4.452, 6.229], [4.533, 5.794, 12.962], [7.135, 4.186, 6.162], [4.678, 1.922, 12.034], [8.097, 5.47, 6.538], [8.733, 0.76, 10.699], [2.338, 1.19, 5.974], [6.123, 1.33, 9.934], [5.652, 2.505, 7.607], [5.108, 7.886, 9.737], [7.745, 6.133, 10.366], [-0.01, 5.721, 12.804], [0.326, 8.301, 8.599], [8.251, 8.42, 11.836], [5.387, 7.601, 8.207], [7.51, 8.94, 7.14], [5.786, 8.041, 12.672], [4.135, 7.719, 14.753], [2.685, 3.723, 7.942], [7.8, 0.941, 7.731], [0.817, 3.191, 11.298], [9.202, 10.196, 5.585], [6.106, 1.376, 11.506], [0.176, 9.542, 5.916], [3.889, 5.812, 11.448], [9.549, 5.746, 5.837], [3.48, 2.627, 11.226], [10.079, 6.794, 11.624], [5.148, 8.707, 5.945], [6.307, 1.23, 8.378], [0.181, 9.492, 7.531], [2.458, 8.416, 10.965], [9.112, 5.053, 13.38], [1.418, 8.559, 9.716], [4.983, 6.424, 10.439], [7.467, 4.899, 9.294], [5.132, 10.328, 6.202], [9.882, 2.705, 11.809], [1.743, 5.409, 6.002], [5.978, 4.854, 8.443], [3.66, 4.238, 11.112], [0.517, 6.892, 7.809], [3.417, 1.936, 9.755], [5.203, 7.063, 13.798], [0.481, 6.482, 6.235], [0.49, 7.967, 5.449], [2.345, 2.781, 5.516], [3.814, 0.568, 5.656], [9.413, 8.079, 9.431], [2.624, 6.813, 11.374], [0.907, 4.678, 11.896], [2.765, 4.144, 6.371], [6.256, 7.944, 6.877], [7.989, 3.489, 9.954], [3.861, 8.782, 10.203], [8.501, 5.274, 8.113], [6.346, 10.458, 12.25], [6.557, 0.323, 5.539], [7.849, 10.387, 6.47], [6.716, 8.957, 11.766], [2.062, 9.353, 12.179], [1.267, 0.123, 5.344], [1.03, 2.836, 9.7], [5.297, 0.058, 7.827], [2.272, 2.344, 8.687], [1.971, 1.234, 7.557], [5.749, 4.013, 7.053], [7.004, 6.656, 6.258], [8.85, 7.297, 10.721], [9.661, 3.049, 24.013], [4.465, 3.867, 17.271], [6.988, 4.767, 20.846], [0.5, 6.514, 20.243], [10.124, 7.051, 18.415], [3.263, 4.798, 24.439], [1.82, 8.297, 22.918], [4.411, 6.546, 24.006], [3.042, 4.647, 18.407], [5.616, 10.177, 15.526], [1.683, 8.293, 20.777], [9.659, 6.548, 24.021], [5.661, 6.547, 22.421], [5.703, 1.296, 24.387], [0.396, 3.23, 20.234], [2.146, 6.508, 18.909], [8.511, 8.3, 24.448], [3.058, 8.496, 17.055], [8.514, 1.305, 24.447], [1.202, 1.278, 20.695], [8.512, 4.797, 24.443], [4.41, 10.044, 24.011], [0.2, 9.834, 20.376], [0.41, 10.042, 22.436], [6.798, 3.219, 18.657], [7.773, 5.002, 14.846], [9.148, 10.09, 19.207], [0.454, 4.8, 24.386], [6.709, 1.318, 20.837], [4.768, 7.655, 19.145], [1.613, 4.787, 20.816], [2.938, 10.045, 22.624], [9.692, 4.944, 20.057], [4.42, 1.983, 19.493], [2.922, 8.401, 19.014], [8.19, 3.05, 22.624], [0.454, 1.299, 24.386], [7.076, 8.299, 22.914], [7.286, 6.415, 18.793], [3.262, 8.297, 24.438], [9.661, 10.048, 24.023], [5.892, 6.432, 20.256], [8.189, 10.051, 22.637], [2.935, 6.547, 22.622], [8.372, 4.382, 18.549], [0.417, 3.048, 22.43], [4.572, 4.899, 19.874], [9.672, 8.071, 20.673], [0.409, 6.552, 22.434], [2.941, 3.046, 22.629], [5.704, 4.804, 24.386], [5.766, 3.16, 20.325], [3.263, 1.295, 24.442], [5.769, 10.13, 20.24], [9.606, 2.796, 18.768], [1.891, 3.049, 18.83], [3.781, 10.046, 19.948], [7.077, 1.3, 22.919], [2.275, 5.133, 16.605], [8.188, 6.55, 22.633], [5.702, 8.293, 24.382], [8.521, 8.116, 18.959], [7.074, 4.8, 22.914], [2.671, 1.097, 19.047], [4.409, 3.047, 24.018], [1.396, 9.93, 18.766], [5.663, 3.053, 22.436], [6.847, 8.375, 20.679], [0.453, 8.299, 24.396], [5.664, 10.043, 22.429], [1.825, 4.796, 22.913], [1.826, 1.296, 22.915], [6.453, 3.699, 14.57], [3.211, 0.887, 17.233], [6.703, 1.364, 14.458], [5.428, 1.69, 17.3], [8.684, 10.896, 14.266], [5.823, 8.264, 16.798], [4.374, 1.916, 14.988], [1.014, 7.192, 16.277], [6.392, 8.75, 10.213], [8.295, 8.639, 17.045], [6.176, 10.201, 18.366], [0.794, 6.392, 13.995], [7.455, 1.705, 16.397], [8.56, 4.876, 16.625], [3.888, 4.119, 15.021], [9.318, 10.852, 16.739], [0.703, 9.651, 15.122], [3.184, 10.198, 15.055], [6.452, 6.526, 14.719], [10.19, 10.014, 12.854]]}, "run_times": ["melt and quench of 2 cells with the learned potential PET-MAD, 64 runs (164 atoms): 2,941 to 5,178 s each on 4 vCPUs (AMD EPYC, Intel Xeon).", "r²SCAN relaxation in VASP, 128 runs (164 atoms): 1,108 to 4,688 s each on 16 vCPUs (AMD EPYC, Intel Xeon).", "HSE06 single point in VASP, 4 runs (164 atoms): 1,620 to 2,258 s each on 16 vCPUs (AMD EPYC, Intel Xeon)."]}